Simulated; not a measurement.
{"formula": "ZnSnAsP", "space_group": "I2_12_12_1", "property": "self-trapping of a carrier as a small polaron", "of": {"carrier": "hole"}, "method": {"name": "r²SCAN supercell at one k-point, searched from several distortions in PBEsol, with the carrier's self-interaction avoided by taking its energy from an orbital of the distorted, neutral cell and its forces from a run with a twentieth of it", "program": "VASP 6.6.1, with our DFT code for the permittivities", "known_error": "In 34 cases in oxides and halides, of which only three were free holes, it agreed with measurement on whether a carrier traps itself."}, "notes": ["A starting distortion around a single atom was calculated for As and P, and for no other element. The valence-band top is mixed with Zn's 3d levels, which r²SCAN puts too high. That favours a free hole, so a hole that would trap itself may have been missed.", "The values leave out spin–orbit coupling."], "values": {"trapping_energy_eV": 0.0}, "structure": {"cell": {"a": 5.737, "b": 5.766, "c": 11.557}, "sites": [["Zn", "4c", 0, 0.25, 0.1164], ["Sn", "4c", 0, 0.25, 0.6236], ["As", "4a", 0.779, 0, 0.25], ["P", "4b", 0.25, 0.0169, 0]], "relaxed_in": "r²SCAN", "starting_structure": "a calculated one, made by putting other elements into a structure from the Materials Project or the Crystallography Open Database and relaxing it with the learned potential PET-OMat"}, "ground_state": {"method": "r²SCAN", "program": "our DFT code", "energy_above_hull_meV_per_atom": 5, "magnetic_order": "none"}, "notes_on_the_results": {"notes": ["The supercell has 48 atoms, and its images lie 10.8 Å apart. In that cell, at one mean-value k-point, away from Γ, VASP relaxed two starting distortions with PBEsol, in which none bound the hole, and then the likeliest of them with r²SCAN. In r²SCAN, at that k-point, the undistorted cell's highest filled orbital is 36% on As, 34% on P, 16% on Zn and 14% on Sn, counting only what lies within spheres about the atoms.", "No self-trapped hole was found. From the likeliest starting structure it spread too far to count as localised in both functionals, even when the forces that it exerts on the atoms were artificially increased. So the trapping energy is given as 0. A large polaron, wider than the cell, isn't ruled out.", "The remaining notes are on the crystal's structure and ground state.", "At its size, the gap in r²SCAN is typically 20 to 40% too narrow, by our tests, and can be under half the real one."]}, "run_times": {"this_property": ["Our DFT code, r²SCAN single point (8 atoms, 48 k-points): 7 s on 4 vCPUs (AMD EPYC).", "Our DFT code, r²SCAN DFPT Γ-point phonons, permittivity and Born charges with their ground state (8 atoms, 200 k-points, further k-points of its own for the field's response): 6.9 min on 16 vCPUs (AMD EPYC)."]}}